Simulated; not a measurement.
{"formula": "PtAgB", "space_group": "R-3m", "property": "optical response and colour of a metal", "method": {"name": "r²SCAN", "program": "dft", "known_error": "In our tests on 21 metals, its reflectance near 633 nm missed the measured one by 4 percentage points in the median, but by 19 to 28 in copper, TiN and AuAl₂, and in an earlier test by 38 in VN."}, "notes": ["The spectrum is that of independent particles, without local fields or spin–orbit coupling. The free electrons' damping isn't calculated, but taken as 0.1 eV. The transitions between bands are smeared by 0.1 eV, and their lifetimes, which would smooth peaks and dips, are left out.", "A reflectance is a flat surface's at normal incidence, and the colour is that of its mirror reflection in daylight. They and ε are means over polarisations. The film is free-standing and has that mean ε, and the sunlight is AM1.5G. The sphere is far smaller than the wavelength, and a value for a range is a mean over photon energy. The dip is the lowest clear local minimum from 390 to 750 nm, and its place is only rough.", "r²SCAN puts the filled d bands of Ag too high, so any transitions from them begin too low, in a true metal by some tenths of an eV.", "The lowest plasmon is taken as the first energy at which ε₁ rises through zero with an ε₂ under 2, or under 5 if that zero is sharp."], "values": {"unscreened_plasma_energy_of_free_electrons_eV": 3.6, "least_unscreened_plasma_energy_over_polarisations_eV": 2.87, "polarisation_of_plasmon_and_onset": "across c", "lowest_plasmon_eV": null, "interband_onset_eV": 0.42, "reflectance_percent": {"450 nm": 60, "550 nm": 56, "633 nm": 54, "650 nm": 53}, "permittivity_at_633_nm": {"ε1": 1.0, "ε2": 24}, "dip_in_reflectance": {"wavelength_nm": 660, "reflectance_percent": 53}, "interband_ε2": {"0.5 eV": 9.6, "0.75 eV": 59, "1 eV": 40, "1.25 eV": 30, "1.5 eV": 28, "2 eV": 23, "3 eV": 11, "5 eV": 6.8}, "colour_CIELAB": {"L*": 80, "a*": -2, "b*": -3, "C*": 3}, "sunlight_absorbed_by_an_opaque_piece_percent": 42, "daylight_through_a_10_nm_film_percent": 20, "width_of_hyperbolic_range_eV": 0.04, "absorption_of_a_small_sphere_in_water_um2_per_um3": {"400 to 700 nm": 15, "700 to 1350 nm": 4.8}, "mean_interband_ε2_from_800_to_2500_nm": 37}, "structure": {"cell": {"a": 3.096, "c": 29.99}, "sites": [["Pt", "6c", 0, 0, 0.1123], ["Ag", "6c", 0, 0, 0.3709], ["B", "6c", 0, 0, 0.1837]], "relaxed_in": "r²SCAN", "starting_structure": "a calculated one from the Alexandria database"}, "ground_state": {"method": "r²SCAN", "program": "dft", "energy_above_hull_meV_per_atom": 31, "magnetic_order": "none"}, "notes_on_the_results": {"notes": ["The free electrons' plasma energy is 3.60 eV (3.9 across c and 2.9 along c). The plasmon is given for light polarised across c, where the crystal conducts best. That polarisation's ε₁ first rises through zero at 0.50 eV, but with an ε₂ of 17 that is too damped to count as a plasmon. That polarisation has no plasmon up to 24 eV. By axis, the lowest plasmons are: none under 8 eV (a zero at 0.50 eV is too damped) across c and 3.43 eV (a zero at 0.35 eV is too damped) along c.", "Up to 8 eV, the mean ε₂ of the transitions between bands has local peaks of 66 at 0.8 eV and 11 at 4.2 eV. For light polarised across c, the ε₂ of the transitions between bands first reaches 1 at 0.42 eV.", "At 633 nm, by axis, ε is 5.0 + 18i across c and −6.9 + 35i along c. Depending on the polarisation, it reflects 48% across c and 66% along c, a contrast of 18 points.", "Between 0.5 and 5 eV, a small sphere of it in water absorbs with its most prominent peak at 3.28 eV, where its cross-section for each volume is 53 μm² per μm³ and ε is −2.8 + 3.9i for the polarisation that absorbs most. By 5 eV that cross-section has risen further, to 64. The sphere's plasmon needs ε₁ near −3.5 and a small ε₂.", "From 4.09 eV to 6.73 eV, ε₁ is negative for one polarisation and positive for another, and that is the widest of several such stretches. But to count as hyperbolic it has to be larger in size than ε₂ in both, and no such range is 0.05 eV wide. Within that stretch it comes nearest at 5.18 eV, where ε is −2.8 + 5.9i across c and 3.4 + 7.2i along c."]}, "run_times": {"this_property": ["r²SCAN single point with independent-particle optics (6 atoms, 784 k-points, 78 bands, k·p interpolation between the k-points): 41 s on 4 vCPUs (AMD EPYC)."]}}